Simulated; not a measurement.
{"formula": "Sr2SnBiAs", "space_group": "P2_1/m", "property": "orbital make-up of the electronic states", "method": {"name": "r²SCAN+rVV10, with Löwdin's projections of the states", "program": "our DFT code", "known_error": "In our tests on 61 crystals, our DFT code and VASP agreed within 0.05 eV on a centre and 1 point on a share nine times in ten, but another choice of orbitals often changes a share by 10 to 60% of itself, and typically moves a centre by 0.1 eV, or by 0.3 for an early metal's d and 0.7 for a metal's p."}, "notes": ["Our DFT code projects the states on free atoms' orbitals, made orthogonal by Löwdin's method, and our own script averages over energy, so counts and shares are approximate.", "A shell's centre is the mean energy of the middle 80% of its filled states, over all its element's atoms, and its marks are the means around their 10% and 90% points. Its count includes its share of the bonds, so a formally empty shell has one too.", "Energies are from the valence-band top, and states are counted down to −17 eV. A shell may have gaps between its marks, so its centre is a mean and needn't be a level. Weight in a distant band can pull a mark far out, and the centre too.", "The shares of the highest filled and the lowest empty state are means over any states that are degenerate with them. Those within 0.3 eV can differ, since a flatter band nearby can outweigh that state.", "The rest of the states lies in shells that aren't named, such as most elements' outer s, or in no orbital, as between the atoms. Most metals' empty p shells aren't projected on, so their neighbours' counts and shares take in part of that weight.", "The empty d shell of Sr is projected on for the shares, and not for the counts.", "The d shell of Sr is wide enough to take in part of the neighbours' states, so its weight in the filled states can be too high.", "These states are calculated without spin–orbit coupling, which would split Bi 6p and Sn 5p, and could mix or swap the make-up of the band edges.", "The remaining notes are on the crystal's structure and ground state.", "The ground state's two gaps alone don't show whether spin–orbit coupling has inverted the bands.", "Without spin–orbit coupling, the gap in r²SCAN+rVV10 of a compound of Pb, Bi or Po can be far wider than the real one, as it is in PbTe and Bi₂Te₃.", "With spin–orbit coupling a gap in r²SCAN+rVV10 is usually too narrow, unless the bands are inverted, so it needn't be nearer the real one than the gap without."], "structure": {"cell": {"a": 7.134, "b": 4.549, "c": 11.144, "beta": 105.68}, "sites": [["Sr", "2e", 0.1338, 0.25, 0.3718], ["Sr", "2e", 0.7739, 0.25, 0.0164], ["Sn", "2e", 0.3473, 0.25, 0.7788], ["Bi", "2e", 0.6383, 0.25, 0.3909], ["As", "2e", 0.9908, 0.25, 0.8195]], "relaxed_in": "r²SCAN+rVV10", "starting_structure": "a calculated one from the Alexandria database"}, "values": {"filled_shells": {"Sn 5s": {"electrons_per_atom": 1.6, "centre_eV": -7.09, "lower_mark_eV": -10.8, "upper_mark_eV": -3.9}, "Sn 5p": {"electrons_per_atom": 2.8, "centre_eV": null, "lower_mark_eV": null, "upper_mark_eV": -0.8}, "Bi 6s": {"electrons_per_atom": 1.8, "centre_eV": -10.65, "lower_mark_eV": -11.3, "upper_mark_eV": -7.2}, "Bi 6p": {"electrons_per_atom": 3.9, "centre_eV": -1.9, "lower_mark_eV": -4.5, "upper_mark_eV": -0.6}, "As 4s": {"electrons_per_atom": 1.7, "centre_eV": -10.05, "lower_mark_eV": -10.6, "upper_mark_eV": -7.1}, "As 4p": {"electrons_per_atom": 4.6, "centre_eV": -1.79, "lower_mark_eV": -3.4, "upper_mark_eV": -0.8}}, "shares_within_0.3_eV_of_the_valence_band_top_percent": {"Bi 6p": 36, "As 4p": 23, "Sr 4d": 16, "Sn 5p": 16, "Sn 5s": 4, "the rest": 4}, "shares_within_0.3_eV_of_the_conduction_band_bottom_percent": {"Sn 5p": 24, "Bi 6p": 20, "Sn 5s": 19, "Sr 4d": 11, "Bi 6s": 9, "As 4p": 4, "the rest": 13}, "shares_of_the_highest_filled_state_percent": {"Bi 6p": 35, "As 4p": 21, "Sn 5p": 21, "Sr 4d": 16, "Sn 5s": 2, "As 4s": 1, "Bi 6s": 1, "the rest": 3}, "shares_of_the_lowest_empty_state_percent": {"Sn 5s": 23, "Sn 5p": 20, "Bi 6p": 19, "Sr 4d": 12, "Bi 6s": 10, "As 4p": 3, "the rest": 14}}, "ground_state": {"method": "r²SCAN+rVV10", "program": "our DFT code", "energy_above_hull_meV_per_atom": 54, "magnetic_order": "none"}, "notes_on_the_results": {"notes": ["Part of Sn 5p lies far down, among the s bands, which pull its lower mark down to −7.3 eV, and can pull its centre too, which comes out at −2.45 eV, so neither is given as a value."]}, "run_times": {"this_property": ["Our DFT code, r²SCAN+rVV10 single point with density of states, 2 runs (10 atoms, 105 k-points, 576-point k-mesh for the density of states): 31 s each on 16 vCPUs (AMD EPYC).", "Of these, the runs added for the analysis of the shells (methods run: r²SCAN+rVV10) used 8.3 vCPU-minutes.", "Of these, the runs added for the analysis of the band edges (methods run: r²SCAN+rVV10) used 8.3 vCPU-minutes.", "A calculation may also rest on runs that weren't added for it."]}}